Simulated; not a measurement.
{"material": "amorphous Ta₁₆Ti₁₂Te₇₂ oxide", "family": "optical oxide films and glasses", "design": {"base": "Te", "second": "Ta", "second_percent": 16, "third": "Ti", "third_percent": 12, "fourth": null, "fourth_percent": 0}, "nominal_atomic_percent": {"O": 67.53, "Ta": 5.19, "Te": 23.38, "Ti": 3.9}, "method": "One cell of this glass, which learned potentials quenched from the melt and DFT then relaxed. One cell's values scatter about the glass's. Springs kept the hot anions from pairing. So fast a quench leaves more disorder than a real glass has, and the composition may really crystallise or unmix. VASP then calculated the cells in r²SCAN+rVV10 at one k-point, without spin. A cell counts as relaxed if no force is over 0.15 eV/Å. A learned potential proposes how the ions follow a strain or a field, and directions in which it slides are pinned. That can leave one cell's modulus a fifth too high. The moduli are Voigt's averages, an upper bound. Neighbours are counted within 1.32 times the cation's usual distance to its three nearest anions, and their means are over the cations. The mean bond length averages each kind of bond's median. The formation energy is from the elements' crystals and molecules, whose runs had their own cutoff and k-meshes, with no correction. The electrons' responses are plain r²SCAN's. The spectrum is of independent electrons on a finer mesh, with the empty bands raised by HSE06's shift. Tauc's line is fitted where α is 30,000 to 200,000 per cm, and no gap is given where it ends well below the cells' lowest transitions. The index is at 633 nm, from ε∞ in a finite field, with that spectrum's dispersion.", "check_against_measurements": {"summary": "Against measurements on dense films and bulk glasses of oxides and oxynitrides, this method's mean error, and its root-mean-square error in a change, were: density 1% low and 5% (45 cases); Young's modulus 18% low and 21% (29 cases); index 1% high and 3% (34 cases); dielectric constant κ 3% low and 37% (76 cases); Tauc gap 13% low and 23% (31 cases, and 1 with no value). Over amorphous materials of all sorts, they were 1% high and 2% for 50 bond lengths, and 1% high and 13% for 53 coordination numbers. No formation energy or thermal conductivity was compared.", "properties": {"density": {"bar": "met", "least_change_taken_as_resolved": "12%"}, "Young's modulus": {"bar": "missed, with an error in a change of 21% (23% among films), against a bar of 11% and 64% for predicting no change", "least_change_taken_as_resolved": "26%"}, "refractive index": {"bar": "missed, with an error in a change of 4.1% among films, against a bar of 3.5% and 19% for predicting no change", "least_change_taken_as_resolved": "7%"}, "dielectric constant κ": {"bar": "missed, with an error in a change of 37% (45% among films), against a bar of 15% and 90% for predicting no change", "least_change_taken_as_resolved": "57%"}, "Tauc gap": {"bar": "missed, with an error in a change of 23%, against a bar of 9% and 39% for predicting no change", "least_change_taken_as_resolved": "26%"}, "mean bond length": {"bar": "missed, with an error in a change of 2.7% among films, against a bar of 2% and 22% for predicting no change", "least_change_taken_as_resolved": "4%"}, "mean coordination number": {"bar": "missed, with an error in a change of 13% (15% among films), against a bar of 10% and 69% for predicting no change", "least_change_taken_as_resolved": "17%"}}}, "atoms_in_the_cell": {"O": 69, "Ta": 6, "Te": 23, "Ti": 4}, "density_g_per_cm3": 5.734, "youngs_modulus_gpa": 62.056, "mean_coordination": 4.697, "mean_bond_length_angstrom": 1.992, "formation_energy_ev_per_atom": -1.737, "static_dielectric_constant": 25.456, "refractive_index": 2.2, "tauc_gap_ev": 3.523, "bulk_modulus_gpa": 41.581, "shear_modulus_gpa": 24.797, "electronic_dielectric_constant": 4.564, "hse06_gap_between_levels_at_gamma_ev": 3.653, "failures": [], "structure_from_the_learned_potential": {"cubic_cell_side_angstrom": 11.532, "positions_angstrom": {"O": [[6.415, 9.993, 6.998], [10.188, 8.912, 9.197], [0.717, 8.832, 5.881], [7.845, 7.748, 7.918], [10.936, 2.314, 7.507], [10.334, 6.583, 4.648], [5.108, 10.384, 10.283], [6.27, 2.824, 0.626], [8.005, 0.803, 1.309], [6.959, 7.651, 5.404], [10.934, 7.544, 7.414], [11.465, 1.641, 4.736], [3.291, 8.014, 10.203], [3.692, 8.371, 5.589], [10.321, 5.735, 9.621], [11.414, 11.347, 6.536], [3.43, 9.017, 2.952], [10.288, 0.982, 11.288], [2.315, 4.627, 7.42], [7.112, 10.05, 0.347], [6.675, 1.1, 4.062], [5.377, 0.2, 1.721], [3.316, 2.959, 11.027], [10.903, 11.207, 9.01], [2.454, 5.498, 11.487], [7.181, 5.461, 9.311], [3.832, 9.462, 7.985], [8.36, 3.535, 2.851], [9.569, 9.615, 6.766], [9.155, 6.339, 2.094], [3.812, 7.021, 1.306], [1.143, 4.093, 5.015], [2.195, 2.025, 6.721], [7.656, 5.528, 4.27], [5.711, 7.722, 11.245], [9.719, 3.807, 5.127], [6.211, 7.739, 2.693], [9.02, 5.81, 7.256], [5.351, 7.154, 8.019], [5.562, 4.812, 2.745], [5.702, 3.189, 9.407], [1.629, 10.931, 8.026], [9.008, 1.046, 5.794], [9.265, 1.375, 3.367], [8.704, 7.454, 10.671], [1.356, 10.549, 3.477], [1.236, 8.661, 8.82], [1.422, 1.996, 9.393], [4.74, 3.055, 7.084], [8.109, 10.162, 4.671], [2.343, 1.901, 3.669], [2.451, 0.374, 1.32], [8.356, 4.679, 0.075], [8.261, 11.318, 9.817], [5.381, 10.28, 4.483], [8.1, 2.538, 10.164], [2.007, 3.996, 2.326], [8.473, 3.313, 7.522], [4.338, 5.472, 6.214], [0.499, 3.925, 0.017], [11.478, 1.596, 2.017], [2.878, 10.706, 5.382], [4.572, 0.421, 6.862], [1.407, 7.309, 4.051], [6.758, 1.191, 7.946], [10.997, 4.289, 2.69], [0.476, 10.666, 11.516], [5.331, 5.063, 11.495], [3.839, 5.49, 9.34]], "Ta": [[0.916, 1.221, 7.766], [11.364, 9.605, 7.742], [7.815, 9.086, 6.26], [0.718, 2.994, 3.636], [4.498, 10.185, 6.32], [2.286, 8.985, 4.499]], "Te": [[6.537, 9.152, 10.238], [9.304, 2.254, 1.558], [2.887, 0.149, 3.16], [0.346, 6.851, 5.691], [2.028, 3.896, 10.107], [4.767, 3.797, 1.286], [10.117, 4.117, 7.014], [6.414, 0.457, 0.186], [3.549, 6.448, 7.668], [5.974, 6.314, 4.041], [6.787, 10.864, 3.389], [2.662, 9.761, 9.45], [4.937, 1.68, 8.377], [1.013, 5.24, 1.347], [10.42, 0.071, 4.902], [0.813, 0.985, 0.344], [8.527, 1.483, 8.655], [8.081, 2.438, 4.639], [6.949, 6.018, 7.513], [10.016, 10.643, 10.646], [9.61, 6.047, 11.528], [4.793, 8.573, 1.636], [3.171, 3.676, 6.025]], "Ti": [[4.048, 6.577, 10.93], [9.378, 5.34, 3.482], [9.609, 7.151, 8.728], [6.852, 4.008, 10.466]]}}, "structure_relaxed_by_dft": {"cubic_cell_side_angstrom": 11.547, "positions_angstrom": {"O": [[6.39, 9.967, 7.014], [10.168, 8.945, 9.225], [0.706, 8.851, 5.917], [7.844, 7.738, 7.876], [10.931, 2.313, 7.473], [10.343, 6.588, 4.699], [5.112, 10.385, 10.224], [6.399, 2.868, 0.659], [8.054, 0.756, 1.272], [6.962, 7.707, 5.323], [10.891, 7.586, 7.412], [11.472, 1.66, 4.724], [3.275, 7.975, 10.172], [3.708, 8.407, 5.57], [10.382, 5.803, 9.664], [11.408, 11.374, 6.534], [3.396, 8.974, 2.939], [10.32, 0.997, 11.305], [2.356, 4.593, 7.423], [7.076, 10.044, 0.319], [6.694, 1.103, 4.037], [5.407, 0.217, 1.71], [3.284, 2.935, 10.954], [10.881, 11.221, 9.019], [2.49, 5.469, 11.502], [7.183, 5.471, 9.331], [3.779, 9.44, 7.972], [8.43, 3.55, 2.871], [9.557, 9.678, 6.782], [9.161, 6.343, 2.111], [3.819, 7.007, 1.292], [1.191, 4.094, 5.033], [2.208, 2.013, 6.742], [7.66, 5.533, 4.292], [5.694, 7.743, 11.228], [9.707, 3.815, 5.143], [6.181, 7.748, 2.692], [9.026, 5.78, 7.342], [5.359, 7.106, 8.013], [5.581, 4.821, 2.761], [5.767, 3.149, 9.466], [1.604, 10.943, 8.058], [9.023, 1.084, 5.77], [9.261, 1.373, 3.351], [8.696, 7.456, 10.689], [1.368, 10.568, 3.481], [1.2, 8.669, 8.824], [1.331, 2.037, 9.398], [4.737, 3.045, 7.16], [8.092, 10.219, 4.696], [2.334, 1.898, 3.65], [2.411, 0.378, 1.34], [8.43, 4.703, 0.056], [8.276, 11.362, 9.87], [5.367, 10.352, 4.493], [8.192, 2.559, 10.157], [2.034, 4.013, 2.333], [8.485, 3.31, 7.542], [4.343, 5.434, 6.206], [0.496, 3.955, 0.049], [11.457, 1.612, 1.995], [2.871, 10.739, 5.388], [4.573, 0.412, 6.932], [1.385, 7.314, 4.113], [6.766, 1.187, 7.977], [11.036, 4.322, 2.721], [0.481, 10.708, 11.505], [5.367, 5.065, 11.524], [3.85, 5.471, 9.348]], "Ta": [[0.903, 1.22, 7.77], [11.357, 9.635, 7.745], [7.817, 9.102, 6.264], [0.729, 3.028, 3.635], [4.485, 10.205, 6.332], [2.265, 9.011, 4.507]], "Te": [[6.522, 9.16, 10.222], [9.342, 2.224, 1.538], [2.889, 0.16, 3.159], [0.335, 6.862, 5.737], [2.002, 3.912, 10.103], [4.881, 3.801, 1.317], [10.124, 4.105, 7.02], [6.459, 0.437, 0.187], [3.56, 6.398, 7.669], [6.001, 6.364, 4.084], [6.785, 10.875, 3.399], [2.646, 9.725, 9.454], [4.958, 1.672, 8.439], [1.061, 5.26, 1.347], [10.426, 0.105, 4.902], [0.817, 1.001, 0.326], [8.541, 1.488, 8.648], [8.079, 2.461, 4.605], [6.971, 5.987, 7.537], [10.018, 10.669, 10.665], [9.649, 6.091, 0.011], [4.763, 8.565, 1.645], [3.208, 3.632, 6.039]], "Ti": [[4.072, 6.559, 10.93], [9.387, 5.348, 3.499], [9.605, 7.177, 8.769], [6.927, 3.999, 10.494]]}}, "run_times": ["melt and quench on the learned potential PET-MAD-S 1.6 (with VASP's single points, to correct its pressure), 6 runs (98 to 102 atoms): 6,769 to 11,610 s each on 4 vCPUs (AMD EPYC).", "r²SCAN+rVV10 relaxation in VASP, 6 runs (98 to 102 atoms): 432 to 1,337 s each on 16 vCPUs (AMD EPYC, Intel Xeon).", "r²SCAN response to a field in VASP, 3 runs (98 to 102 atoms): 1,851 to 3,119 s each on 16 vCPUs (AMD EPYC, Intel Xeon).", "r²SCAN+rVV10 force constants in VASP, 3 runs (98 to 102 atoms): 459 to 730 s each on 16 vCPUs (AMD EPYC, Intel Xeon).", "r²SCAN+rVV10 elastic constants in VASP, 6 runs (98 to 102 atoms): 709 to 1,509 s each on 16 vCPUs (AMD EPYC).", "HSE06 levels in VASP, 4 runs (98 to 102 atoms): 252 to 368 s each on 16 vCPUs (AMD EPYC, Intel Xeon).", "r²SCAN optical spectrum in VASP, 4 runs (98 to 102 atoms): 421 to 833 s each on 16 vCPUs (AMD EPYC, Intel Xeon).", "r²SCAN response to a field in VASP, with no result: 3,905 s on 16 vCPUs (Intel Xeon)."]}